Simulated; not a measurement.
{"formula": "Ba2PdAu3Al4", "space_group": "P-4m2", "property": "Mössbauer parameters", "of": {"nucleus": "197Au"}, "method": {"name": "r²SCAN", "program": "dft", "known_error": "Those of linear gold(I) were 11 to 38% too small, and those of square-planar gold(III) up to 1.9 mm/s off, most of all where the measured one is near zero."}, "notes": ["Spin–orbit coupling is left out, which can move the gradients at and beside Au. In our tests it moved some heavy elements' by next to nothing, and Bi's in Bi₂Se₃ by over half.", "The line was fitted to shifts from −1.47 to +2.45 mm/s, so one outside that range may be further off."], "caution": "Some of these results are doubtful; see the notes after them.", "values": {"sites": {"Au1": {"isomer_shift_mm_per_s": null, "quadrupole_splitting_mm_per_s": 1.96, "Vzz_1e21_V_per_m2": 18.5, "asymmetry": 0, "Vzz_axis": "along c"}, "Au2": {"isomer_shift_mm_per_s": null, "quadrupole_splitting_mm_per_s": -0.05}}}, "structure": {"cell": {"a": 4.607, "c": 10.538}, "sites": [["Ba", "2g", 0, 0.5, 0.2467], ["Pd", "1a", 0, 0, 0], ["Au", "1b", 0.5, 0.5, 0], ["Au", "2g", 0, 0.5, 0.6267], ["Al", "1c", 0.5, 0.5, 0.5], ["Al", "1d", 0, 0, 0.5], ["Al", "2g", 0, 0.5, 0.8872]], "relaxed_in": "r²SCAN", "starting_structure": "a calculated one from the Alexandria database"}, "ground_state": {"method": "r²SCAN", "program": "dft", "energy_above_hull_meV_per_atom": 77, "magnetic_order": "none"}, "notes_on_the_results": {"notes": ["The parameters are for atoms at rest. Velocities are for the γ ray of 77.3 keV. The splitting has the sign of eQVzz, for the ground level's tabulated quadrupole moment Q of +547 mb (Stone, IAEA, INDC(NDS)-0833, 2021). A site's number counts its element's sites in the structure's order.", "At Au1 the isomer shift comes out as +5.19 mm/s.", "At Au2 the isomer shift comes out as +5.24 mm/s.", "At Au2, a coarser mesh of k-points changes the quadrupole splitting by 0.05 mm/s.", "So its gradient, in 10²¹ V/m², isn't given as a value: Vzz = −0.44 along c (towards a neighbouring Al) and η = 0.82.", "By Löwdin's projections in the DFT code, Au1's d orbitals hold 9.59 electrons, and dxy + dx²−y² − (dxz + dyz)/2 − dz² is −0.02, with z along the axis of Vzz; Au2's d orbitals hold 9.57 electrons, and dxy + dx²−y² − (dxz + dyz)/2 − dz² is −0.02, with z along the axis of Vzz. These counts move charge from anions to cations, so they compare only between sites with like neighbours, and to about 0.03 electron. A positive imbalance makes Vzz more positive, but uneven p orbitals, which aren't counted, often outweigh it.", "The isomer shift is against a source in Pt, from the density at the nucleus by a straight line that is fitted to the measured shifts of 12 sites. It misses those by nearly a fifth of their range, so the shift isn't given as a value."]}, "run_times": {"this_property": ["r²SCAN single point with electric field gradients (10 atoms, 1,800 k-points): 2.4 min on 4 vCPUs (Intel Xeon).", "r²SCAN single point with electric field gradients on a coarser k-mesh as a check (10 atoms, 784 k-points): 85 s on 4 vCPUs (Intel Xeon).", "r²SCAN single point (10 atoms, 384 k-points): 35 s on 4 vCPUs (AMD EPYC).", "Together these used 18 vCPU-minutes."]}}